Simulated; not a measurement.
{"formula": "Tl3Br2Cl", "space_group": "Immm", "property": "relaxed structure and formation energy", "method": {"name": "r²SCAN+rVV10", "program": "our DFT code"}, "notes": ["A learned potential took the relaxation's first steps, and DFT finished it. No distortion of lower symmetry was looked for, except any that an order of spins or orbitals brings, so the crystal may be unstable against one.", "The values with spin–orbit coupling rest on a further run, with no atom moved. All the others leave it out. In our tests on six compounds, our DFT code and VASP differed by 0.01 eV per atom on average in the coupling's effect on the formation energy.", "The hull is built from a list of measured and predicted phases of these elements, in the same method. Most of those were relaxed by a learned potential and then loosely by DFT, which in a few left the potential's cell as it was.", "Without spin–orbit coupling, which lowers free atoms of Tl, Pb, Bi and Po, the cohesive energy is too high.", "A label such as Tl1 counts that element's sites, in the structure's order.", "The formation energy is relative to hcp Tl, solid Br₂ and Cl₂ molecules.", "Our list of phases has no other structure of this formula, so none was compared.", "Without spin–orbit coupling, the gap in r²SCAN+rVV10 of a halide of Tl or Pb is typically about 10% too narrow.", "With spin–orbit coupling a gap in r²SCAN+rVV10 is usually too narrow, so it needn't be nearer the real one than the gap without."], "values": {"formation_energy_eV_per_atom": -1.003, "energy_above_hull_meV_per_atom": 38, "cohesive_energy_eV_per_atom": 2.89, "band_gap_eV": 2.34, "gap_is_direct": true, "least_direct_gap_eV": 2.34, "density_g_per_cm3": 6.45, "volume_Å3_per_atom": 34.69, "magnetic_order": "none", "formation_energy_with_spin_orbit_eV_per_atom": -0.918, "band_gap_with_spin_orbit_eV": 2.12, "least_direct_gap_with_spin_orbit_eV": 2.12, "dimensions_of_bonding": 3, "is_polar": false, "nearest_neighbours_Å": {"Tl–Cl": 3.18, "Tl–Br": 3.27}, "neighbours": {"Tl1": "2 Cl at 3.26 Å and 4 Br at 3.29 Å [TlCl₂Br₄ octahedron]", "Tl2": "2 Cl at 3.18 Å and 4 Br (2 at 3.27 and 2 at 3.31 Å) [TlCl₂Br₄ octahedron]", "Br": "6 Tl (2 at 3.27, 2 at 3.29 and 2 at 3.31 Å)", "Cl": "6 Tl (4 at 3.18 and 2 at 3.26 Å)"}, "lowest_mixture_of_other_formulas": [{"formula": "TlBr", "space_group": "Pm-3m", "share_of_atoms": 0.667, "formation_energy_eV_per_atom": -0.954, "structure_is_from": "the Materials Project"}, {"formula": "TlCl", "space_group": "Pm-3m", "share_of_atoms": 0.333, "formation_energy_eV_per_atom": -1.214, "structure_is_from": "the Materials Project"}], "energy_above_that_mixture_meV_per_atom": 38}, "structure": {"cell": {"a": 4.619, "b": 6.529, "c": 13.801}, "sites": [["Tl", "2a", 0, 0, 0], ["Tl", "4i", 0, 0, 0.3418], ["Br", "4j", 0.5, 0, 0.1701], ["Cl", "2d", 0.5, 0, 0.5]], "relaxed_in": "r²SCAN+rVV10", "before_relaxation": {"source": "a calculated one from the Alexandria database", "space_group": "Immm", "cell": {"a": 4.706, "b": 6.678, "c": 14.142}, "sites": [["Tl", "2a", 0, 0, 0], ["Tl", "4i", 0, 0, 0.3405], ["Br", "4j", 0.5, 0, 0.1687], ["Cl", "2d", 0.5, 0, 0.5]]}}, "notes_on_the_results": {"notes": ["Through its 4 Br and 2 Cl, each Tl shares edges with 12 Tl, and corners with 6 Tl (Tl–Cl/Br–Tl 174 to 180°).", "No moments survive from a start with parallel spins.", "The band gap is direct, at the zone-boundary point k = (0.5, 0.5, 0). Here k is in the reciprocal axes of the conventional cell."], "on_the_method": {"known_error": "On compounds with a large volume per atom in our tests, it missed measured formation enthalpies by 0.06 eV per atom and volumes by 1.7% on average. Its competing phases and elements may have used any of our builds. Put on one zero, their energies agreed within 0.13 meV per atom in nine of ten, but about one magnetic run in fifty ended in another state."}}, "run_times": {"relaxation_and_ground_state": ["The learned potential PET-MAD, first guess at the structure, which DFT may not use (6 atoms): 10 s on 4 vCPUs (Intel Xeon).", "Our DFT code, r²SCAN+rVV10 single point, 2 runs (6 atoms): 5 s (36 k-points) and 7 s (48 k-points, spin-polarised) on 4 vCPUs (Intel Xeon).", "Our DFT code, r²SCAN+rVV10 relaxation (6 atoms, 48 k-points, 7 steps): 12 s on 4 vCPUs (Intel Xeon).", "Our DFT code, r²SCAN+rVV10 relaxation (6 atoms, 192 k-points, 4 steps): 6 s on 16 vCPUs (AMD EPYC).", "Our DFT code, r²SCAN+rVV10 single point with band energies, 2 runs (6 atoms, 48 k-points): 9 s (bands at 78 k-points) and 9 s (bands at 36 k-points) on 4 vCPUs.", "Our DFT code, r²SCAN+rVV10+SOC single point with band energies (6 atoms, 36 k-points, bands at 8 k-points): 8 s on 4 vCPUs (Intel Xeon).", "Our DFT code, r²SCAN+rVV10+SOC single point with band energies (6 atoms, 36 k-points, with a search for the band edges over many further k-points): 12 s on 16 vCPUs (Intel Xeon).", "Together these used 8.8 vCPU-minutes."]}}